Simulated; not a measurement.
{"formula": "MnNi5S", "space_group": "P4/mmm", "property": "Bader charges", "method": {"name": "r²SCAN, with Bader's analysis of the density", "program": "our DFT code", "known_error": "In our tests on over 100 crystals, our DFT code's and VASP's mean charges of an element differed by 0.01 e in the median, and by about 0.3 e at most, in perchlorates, where our DFT code's match a calculation with all the electrons."}, "notes": ["Sites are numbered by element in the order of the structure's list, and are given only where an element's atoms differ by 0.05 e or more.", "A Bader charge is not an oxidation state: in a salt it's usually smaller, and in an alloy it also counts how the atoms share the space.", "Our own script averages the atoms' charges, and gives any maximum of the density on a bond between two like atoms of a non-metal or metalloid to those atoms.", "Electrons between the atoms, as in an electride, count as an atom's unless the density has a maximum there.", "The remaining notes are on the crystal's structure and ground state.", "r²SCAN can give a metal moments that are too large, or that the real one lacks, and can choose the wrong order."], "structure": {"cell": {"a": 3.571, "c": 6.308}, "sites": [["Mn", "1a", 0, 0, 0], ["Ni", "1c", 0.5, 0.5, 0], ["Ni", "4i", 0, 0.5, 0.2882], ["S", "1d", 0.5, 0.5, 0.5]], "relaxed_in": "r²SCAN", "starting_structure": "a calculated one from the Alexandria database"}, "values": {"mean_charges_e": {"Mn": 0.72, "Ni": 0.0, "S": -0.72}, "charges_of_unlike_sites_e": {"Ni1": -0.21, "Ni2": 0.05}, "mean_basin_volumes_Å3": {"Mn": 10.3, "Ni": 11.4, "S": 13.4}}, "ground_state": {"method": "r²SCAN", "program": "our DFT code", "energy_above_hull_meV_per_atom": 100, "magnetic_order": "antiferromagnetic"}, "run_times": {"this_property": ["Our DFT code, r²SCAN single point with Bader charges (14 atoms, 588 k-points, spin-polarised): 31 s on 16 vCPUs (AMD EPYC)."]}}